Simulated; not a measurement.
{"formula": "Ti2Nb4Mo3", "space_group": "P-3m1", "property": "electric field gradients and quadrupole couplings", "method": {"name": "r²SCAN", "program": "dft", "known_error": "In our tests on 74 crystals, 83 quadrupole couplings of various elements lay typically 10% from the measured ones, and within 25% four times in five, though small ones can be far off."}, "notes": ["The gradients are for atoms at rest. Vzz is the tensor's principal value of largest size. A coupling is the size of eQVzz/h, for the isotope's tabulated quadrupole moment Q (Stone, IAEA, INDC(NDS)-0833, 2021). A site's number counts its element's sites in the structure's order."], "caution": "Some of these results are doubtful; see the notes after them.", "structure": {"cell": {"a": 4.594, "c": 8.262}, "sites": [["Ti", "2d", "1/3", "2/3", 0.234], ["Nb", "2c", 0, 0, 0.334], ["Nb", "2d", "1/3", "2/3", 0.8911], ["Mo", "1a", 0, 0, 0], ["Mo", "2d", "1/3", "2/3", 0.5592]], "relaxed_in": "r²SCAN", "starting_structure": "a calculated one from the Alexandria database"}, "values": {"sites": {"Ti": {"Vzz_1e21_V_per_m2": -0.31, "asymmetry": 0.0, "isotope": "49Ti", "quadrupole_coupling_size_MHz": 1.84, "highest_NQR_line_MHz": 0.395}, "Nb1": {"Vzz_1e21_V_per_m2": 2.81, "asymmetry": 0.0, "Vzz_axis": "along c (along its bonds to Mo and Nb)", "isotope": "93Nb", "quadrupole_coupling_size_MHz": 21.7, "highest_NQR_line_MHz": 3.62}, "Nb2": {"Vzz_1e21_V_per_m2": 1.17, "asymmetry": 0.0, "Vzz_axis": "along c (along its bonds to Mo and Ti)", "isotope": "93Nb", "quadrupole_coupling_size_MHz": 9.03, "highest_NQR_line_MHz": 1.5}, "Mo1": {"Vzz_1e21_V_per_m2": 0.38, "asymmetry": 0.0, "isotope": "95Mo", "quadrupole_coupling_size_MHz": 0.204, "highest_NQR_line_MHz": 0.061}, "Mo2": {"Vzz_1e21_V_per_m2": 2.11, "asymmetry": 0.0, "isotope": "95Mo", "quadrupole_coupling_size_MHz": 1.12, "highest_NQR_line_MHz": 0.337}}}, "ground_state": {"method": "r²SCAN", "program": "dft", "energy_above_hull_meV_per_atom": 54, "magnetic_order": "none"}, "notes_on_the_results": {"notes": ["At Nb2, a coarser mesh of k-points changes the gradient by 6%.", "By Löwdin's projections, Nb1's d orbitals hold 4.43 electrons, and dxy + dx²−y² − (dxz + dyz)/2 − dz² is +0.01, with z along the axis of Vzz; Nb2's d orbitals hold 4.38 electrons, and dxy + dx²−y² − (dxz + dyz)/2 − dz² is −0.02, with z along the axis of Vzz. These counts move charge from anions to cations, so they compare only between sites with like neighbours, and to about 0.03 electron. A positive imbalance makes Vzz more positive, but uneven p orbitals, which aren't counted, often outweigh it.", "At Ti, Mo1 and Mo2, a coarser mesh of k-points may change the gradient by up to a quarter, or by 0.04 × 10²¹ V/m² where it is small."]}, "run_times": {"this_property": ["r²SCAN single point with electric field gradients, 2 runs (9 atoms): 11 s (1,536 k-points) and 19 s (3,087 k-points) on 16 vCPUs (AMD EPYC).", "r²SCAN single point (9 atoms, 726 k-points): 25 s on 4 vCPUs (AMD EPYC).", "Together these used 9.7 vCPU-minutes."]}}